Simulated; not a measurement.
{"formula": "AmS2", "space_group": "P2_1/c", "property": "Bader charges", "method": {"name": "r²SCAN, with Bader's analysis of the density", "program": "our DFT code", "known_error": "In our tests on over 100 crystals, our DFT code's and VASP's mean charges of an element differed by 0.01 e in the median, and by about 0.3 e at most, in perchlorates, where our DFT code's match a calculation with all the electrons."}, "notes": ["Sites are numbered by element in the order of the structure's list, and are given only where an element's atoms differ by 0.05 e or more.", "A Bader charge is not an oxidation state: in a salt it's usually smaller, and in an alloy it also counts how the atoms share the space.", "Our own script averages the atoms' charges, and gives any maximum of the density on a bond between two like atoms of a non-metal or metalloid to those atoms.", "Electrons between the atoms, as in an electride, count as an atom's unless the density has a maximum there.", "The values leave out spin–orbit coupling.", "The remaining notes are on the crystal's structure and ground state.", "Nearly all the compounds of Am from which the hull is built are copies of like elements' compounds, so a missing competing phase is likelier than usual.", "A partly filled 5f shell has several states in r²SCAN, and a calculation can end in one that is up to 0.1 eV per atom above the lowest, with another gap and another ranking of the magnetic orders. In our tests against measurement, r²SCAN bound trivalent americium too weakly, by about 0.8 eV for each Am atom, and tetravalent by 0.4. So it can make americium divalent where it really isn't.", "The ground state's moments on americium are the spins alone, without the orbital moments that spin–orbit coupling brings. In trivalent americium, the usual kind, the orbital moment cancels the spin, so americium may really have no moment.", "r²SCAN puts the filled 5f levels of americium too high and the empty ones too low, which can close a gap, and then makes its magnetic order unreliable.", "r²SCAN can give a metal moments that are too large, or that the real one lacks, and can choose the wrong order."], "values": {"mean_charges_e": {"Am": 1.72, "S": -0.86}, "charges_of_unlike_sites_e": {"S1": -1.17, "S2": -0.55}, "mean_basin_volumes_Å3": {"Am": 19.1, "S": 22.4}}, "structure": {"cell": {"a": 8.027, "b": 3.998, "c": 7.966, "beta": 90.23}, "sites": [["Am", "4e", 0.2171, 0.2208, 0.3658], ["S", "4e", 0.1372, 0.7342, 0.123], ["S", "4e", 0.4973, 0.6577, 0.394]], "relaxed_in": "r²SCAN", "starting_structure": "a guess, made by putting other elements into another crystal's structure, with its cell estimated from like compounds, by learned potentials and a fit to DFT's volumes"}, "ground_state": {"method": "r²SCAN", "program": "our DFT code", "energy_above_hull_meV_per_atom": 2, "magnetic_order": "ferromagnetic"}, "run_times": {"this_property": ["Our DFT code, r²SCAN single point with Bader charges (12 atoms, 336 k-points, spin-polarised): 69 s on 16 vCPUs (Intel Xeon)."]}}